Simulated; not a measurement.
{"formula": "CaAl2SiO4(OH)4", "space_group": "I4_1/a", "property": "band gap under pressure", "method": {"name": "r²SCAN, from cells of slightly less and more volume with the shape and atoms relaxed, at 0 K", "program": "dft", "known_error": "In our tests of r²SCAN on nine mostly stiff crystals without moments, the gap's dE/d ln V was on average 1.0 eV from the measured one and its dE/dP 7 meV per GPa, though a soft crystal's error per GPa can be many times that."}, "notes": ["The remaining notes are on the crystal's structure and ground state.", "The gap in r²SCAN is typically 20 to 30% too narrow, by our tests."], "structure": {"origin_choice": 2, "cell": {"a": 4.941, "c": 23.204}, "sites": [["Ca", "4a", 0, 0.25, 0.125], ["Al", "8e", 0, 0.25, 0.2846], ["H", "16f", 0.1175, 0.0635, 0.4665], ["Si", "4b", 0, 0.25, 0.625], ["O", "16f", 0.1312, 0.4951, 0.6634], ["O", "16f", 0.1704, 0.061, 0.22]], "relaxed_in": "r²SCAN", "starting_structure": "a measured one from the Crystallography Open Database"}, "values": {"gap_slope_with_pressure_meV_per_GPa": 68.9, "gap_slope_with_log_volume_eV": -7.01, "least_direct_gap_slope_with_log_volume_eV": -7.34, "hydrostatic_bulk_modulus_GPa": 102}, "ground_state": {"method": "r²SCAN", "program": "dft", "energy_above_hull_meV_per_atom": 4, "band_gap_eV": 5.56, "magnetic_order": "none"}, "notes_on_the_results": {"notes": ["With 2% less and more volume (steps of 0.02 in ln V), and the shape and atoms relaxed, the pressure changes by +2.12 and −1.95 GPa, which is a bulk modulus of 102 GPa. Each 1% of volume changes a by 0.39% and c by 0.21%.", "The r²SCAN gap changes by +143 meV when squeezed and by −137 meV when stretched, so dE/d ln V is −7.01 eV and dE/dP is 68.9 meV per GPa.", "The least direct gap changes by +150 meV when squeezed and by −144 meV when stretched, so its dE/d ln V is −7.34 eV and its dE/dP is 72.2 meV per GPa."]}, "run_times": {"this_property": ["r²SCAN relaxation in a fixed cell, 5 runs (32 atoms, 128 k-points): from 9 s (1 step) to 18 s (5 steps) on 16 vCPUs (AMD EPYC), summing to 65 s.", "r²SCAN single point with band energies, 3 runs (32 atoms, 49 k-points): from 7 s to 10 s (both of those: bands at 20 k-points) on 16 vCPUs (AMD EPYC), summing to 25 s.", "Together these used 24 vCPU-minutes."]}}